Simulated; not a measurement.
{"formula": "Sr3Ni2O5", "space_group": "Immm", "property": "infrared spectrum", "method": {"name": "r²SCAN+U (U = 2.4 eV on Ni), from the harmonic vibrations at Γ and the Born charges", "program": "dft", "known_error": "In our tests of r²SCAN on 200 measured infrared and Raman lines of 41 crystals, half of the frequencies were within 1.6% and nine in ten within 7%, soft ones worst, but no intensity was compared with a measurement."}, "notes": ["By symmetry, the optical modes are 4Ag + 4B2g + 4B3g, seen in Raman spectra alone; and 5B1u + 5B2u + 5B3u, seen in infrared spectra alone.", "Only a few kinds of bond are examined in naming a mode's motion, so it may also stretch others.", "The lines are at their harmonic, transverse frequencies. Stability away from Γ wasn't calculated. Intensities are areas, averaged over directions and for a mole of the formula as it's written. A relative one has the largest as 100, and is null where symmetry forbids the line. Brackets give the direction of the field that is absorbed. Only the main shares of the kinetic energy are given.", "The remaining notes are on the crystal's structure and ground state.", "In a compound of low-spin Fe, Co or Ni without moments, the gap in r²SCAN+U can be too wide as well as too narrow."], "structure": {"cell": {"a": 3.545, "b": 3.801, "c": 20.118}, "sites": [["Sr", "2a", 0, 0, 0], ["Sr", "4i", 0, 0, 0.1849], ["Ni", "4i", 0, 0, 0.4043], ["O", "2c", 0.5, 0.5, 0], ["O", "4i", 0, 0, 0.3104], ["O", "4j", 0.5, 0, 0.0951]], "relaxed_in": "r²SCAN+U (U = 2.4 eV on Ni)", "starting_structure": "a calculated one from the Open Quantum Materials Database"}, "values": {"infrared_active_lines": 15, "strongest_line_cm-1": 535, "its_intensity_km_per_mol": 1905, "total_intensity_km_per_mol": 6855, "highest_polar_longitudinal_frequency_cm-1": 670, "lines": [{"frequency_cm-1": 87, "symmetry": "B3u (∥ a)", "relative_intensity": 0, "raman_active": false, "kinetic_energy": "Sr 72%, O 28%"}, {"frequency_cm-1": 92, "symmetry": "B2g", "relative_intensity": null, "raman_active": true, "kinetic_energy": "Sr 63%, Ni 19%, O 17%"}, {"frequency_cm-1": 109, "symmetry": "B3g", "relative_intensity": null, "raman_active": true, "kinetic_energy": "Sr 76%"}, {"frequency_cm-1": 109, "symmetry": "B2u (∥ b)", "relative_intensity": 0, "raman_active": false, "kinetic_energy": "Sr 95%"}, {"frequency_cm-1": 156, "symmetry": "B3u (∥ a)", "relative_intensity": 6, "raman_active": false, "kinetic_energy": "Ni 42%, O 32%, Sr 27%"}, {"frequency_cm-1": 175, "symmetry": "B2g", "relative_intensity": null, "raman_active": true, "kinetic_energy": "Ni 60%, Sr 26%"}, {"frequency_cm-1": 177, "symmetry": "Ag", "relative_intensity": null, "raman_active": true, "kinetic_energy": "Sr 83%"}, {"frequency_cm-1": 182, "symmetry": "B2u (∥ b)", "relative_intensity": 11, "raman_active": false, "kinetic_energy": "Ni 44%, Sr 42%"}, {"frequency_cm-1": 184, "symmetry": "B3u (∥ a)", "relative_intensity": 1, "raman_active": false, "kinetic_energy": "O 58%, Sr 23%, Ni 19%"}, {"frequency_cm-1": 185, "symmetry": "B1u (∥ c)", "relative_intensity": 0, "raman_active": false, "kinetic_energy": "Sr 91%"}, {"frequency_cm-1": 197, "symmetry": "B3g", "relative_intensity": null, "raman_active": true, "kinetic_energy": "Ni 56%, Sr 23%, O 21%"}, {"frequency_cm-1": 200, "symmetry": "B1u (∥ c)", "relative_intensity": 16, "raman_active": false, "kinetic_energy": "Sr 48%, Ni 38%"}, {"frequency_cm-1": 213, "symmetry": "B3u (∥ a)", "relative_intensity": 4, "raman_active": false, "kinetic_energy": "O 83%"}, {"frequency_cm-1": 227, "symmetry": "B2g", "relative_intensity": null, "raman_active": true, "kinetic_energy": "O 91%"}, {"frequency_cm-1": 243, "symmetry": "Ag", "relative_intensity": null, "raman_active": true, "kinetic_energy": "Ni 76%"}, {"frequency_cm-1": 274, "symmetry": "B3u (∥ a)", "relative_intensity": 42, "raman_active": false, "kinetic_energy": "O 82%"}, {"frequency_cm-1": 282, "symmetry": "B2g", "relative_intensity": null, "raman_active": true, "kinetic_energy": "O 78%, Ni 18%"}, {"frequency_cm-1": 311, "symmetry": "B2u (∥ b)", "relative_intensity": 18, "raman_active": false, "kinetic_energy": "O 92%"}, {"frequency_cm-1": 342, "symmetry": "B1u (∥ c)", "relative_intensity": 43, "raman_active": false, "kinetic_energy": "O 83%, Ni 15%"}, {"frequency_cm-1": 369, "symmetry": "B2u (∥ b)", "relative_intensity": 34, "raman_active": false, "kinetic_energy": "O 87%"}, {"frequency_cm-1": 379, "symmetry": "B3g", "relative_intensity": null, "raman_active": true, "kinetic_energy": "O 88%"}, {"frequency_cm-1": 392, "symmetry": "Ag", "relative_intensity": null, "raman_active": true, "kinetic_energy": "O 95%"}, {"frequency_cm-1": 481, "symmetry": "B1u (∥ c)", "relative_intensity": 79, "raman_active": false, "kinetic_energy": "O 86%", "motion": "stretches Ni–O"}, {"frequency_cm-1": 535, "symmetry": "B2u (∥ b)", "relative_intensity": 100, "raman_active": false, "kinetic_energy": "O 86%", "motion": "stretches Ni–O"}, {"frequency_cm-1": 535, "symmetry": "B3g", "relative_intensity": null, "raman_active": true, "kinetic_energy": "O 81%, Ni 19%", "motion": "stretches Ni–O"}, {"frequency_cm-1": 563, "symmetry": "Ag", "relative_intensity": null, "raman_active": true, "kinetic_energy": "O 87%", "motion": "stretches Ni–O"}, {"frequency_cm-1": 620, "symmetry": "B1u (∥ c)", "relative_intensity": 5, "raman_active": false, "kinetic_energy": "O 97%", "motion": "stretches Ni–O"}]}, "ground_state": {"method": "r²SCAN+U", "program": "dft", "energy_above_hull_meV_per_atom": 96, "magnetic_order": "none"}, "notes_on_the_results": {"notes": ["The Born charges, as means over directions and each element's atoms, are 2.56 for Sr, 1.87 for Ni and −2.28 for O. A line's dipole needn't follow from the mean Born charges, since their principal values run from 1.97 to 3.06 for Sr, from −0.30 to 3.27 for Ni and from −4.04 to −1.43 for O."]}, "run_times": {"this_property": ["r²SCAN+U DFPT Γ-point phonons, permittivity and Born charges with their ground state (10 atoms, 160 k-points, 4,608-point k-mesh for the field's response in a reduced basis, 6,552-point k-mesh for the sum of the electric susceptibility): 29 min on 32 vCPUs (Intel Xeon)."]}}